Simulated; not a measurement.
{"formula": "PbTe", "space_group": "Fm-3m", "property": "the elastic constants, and the bulk, shear and Young's moduli", "method": {"name": "small strains, starting from the crystal as relaxed in MS2", "program": "VASP 6.6.1", "run_in": "MS2", "as_run": ["VASP strained the relaxed crystal, in MS2."], "in_general": "The cell is strained slightly along each independent direction, its atoms are relaxed, and the elastic constants are read from the stresses, in the ground state's own method and magnetic order. The moduli are Hill's means for a dense polycrystal at 0 K. They say how a perfect crystal gives at first, and nothing of when it yields or breaks. Our DFT code, VASP or ABINIT gives the forces and stresses, and our own scripts fit the constants to them. Outside our DFT code they also relax the atoms, and they correct VASP's stress for its cutoff."}, "notes": ["VASP strained the relaxed crystal, in MS2."], "caution": "Some of these results are doubtful; see the notes after them.", "structure": {"cell": {"a": 6.444}, "sites": [["Pb", "4a", 0, 0, 0], ["Te", "4b", 0.5, 0.5, 0.5]], "relaxed_in": "MS2", "starting_structure": "a measured one from the Crystallography Open Database"}, "values": {"bulk_modulus_in_GPa": 43, "shear_modulus_in_GPa": 27, "Young's_modulus_in_GPa": 68}, "notes_on_the_results": {"notes": ["Elastic constants in GPa (atoms relaxed under strains of about 1%): C₁₁ = 125, C₁₂ = 2.7, C₄₄ = 14.8.", "A polycrystal, by Hill's mean: bulk modulus 43.4 GPa, shear modulus 27.2 GPa, Young's modulus 67.6 GPa, Poisson's ratio 0.24. The crystal is so anisotropic that the mean is only a rough guide, since Reuss's and Voigt's bounds put the shear modulus between 21.2 and 33.3 GPa."]}, "run_times": {"this_calculation": ["The learned potential PET-OMat, finite-difference Hessian to precondition DFT's relaxation, 2 runs (2 atoms): 1 s each on 4 vCPUs (AMD EPYC).", "VASP, MS2 relaxation in a fixed cell for the elastic constants, 2 runs (2 atoms, 7×7×7 k-mesh, 1 step): 32 to 36 s each on 4 vCPUs (Intel Xeon).", "Together these used 4.7 vCPU-minutes."]}}